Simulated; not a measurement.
{"formula": "La7In3N2", "space_group": "Cmmm", "property": "orbital make-up of the electronic states", "method": {"name": "r²SCAN, with Löwdin's projections of the states", "program": "our DFT code", "known_error": "In our tests on 61 crystals, our DFT code and VASP agreed within 0.05 eV on a centre and 1 point on a share nine times in ten, but another choice of orbitals often changes a share by 10 to 60% of itself, and typically moves a centre by 0.1 eV, or by 0.3 for an early metal's d and 0.7 for a metal's p."}, "notes": ["Our DFT code projects the states on free atoms' orbitals, made orthogonal by Löwdin's method, and our own script averages over energy, so counts and shares are approximate.", "A shell's centre is the mean energy of the middle 80% of its filled states, over all its element's atoms, and its marks are the means around their 10% and 90% points. Its count includes its share of the bonds, so a formally empty shell has one too.", "What a shell has below the lowest energy that is counted, as in the 2s bands of N, O and F, is left out, so its count can be short.", "Energies are from the Fermi level, and states are counted down to −12 eV, or −17 for In 5s. A shell may have gaps between its marks, so its centre is a mean and needn't be a level. Weight in a distant band can pull a mark far out, and the centre too.", "Densities of states are of both spins, and are converged to about 5%, except beside narrow peaks and in dips. Those at the Fermi level are averaged over about 0.1 eV, so beside a steep edge they take in its tail.", "The rest of the states lies in shells that aren't named, such as most elements' outer s, or in no orbital, as between the atoms. Most metals' empty p shells aren't projected on, so their neighbours' counts and shares take in part of that weight.", "The d shell of La is wide enough to take in part of the neighbours' states, so its weight in the filled states and at the Fermi level can be too high.", "The f shell of La is empty in the free atom, so its count is mixed in from other states, and its weight in the filled states and at the Fermi level depends much on the projection.", "These states are calculated without spin–orbit coupling, which would split In 5p."], "values": {"filled_shells": {"La 5d": {"electrons_per_atom": 1.9, "centre_eV": -1.71, "lower_mark_eV": -4.5, "upper_mark_eV": -0.2}, "La 4f": {"electrons_per_atom": 0.2, "centre_eV": -1.82, "lower_mark_eV": -3.8, "upper_mark_eV": -0.2}, "In 5s": {"electrons_per_atom": 1.2, "centre_eV": -5.27, "lower_mark_eV": -6.0, "upper_mark_eV": -4.1}, "In 5p": {"electrons_per_atom": 2.1, "centre_eV": -1.32, "lower_mark_eV": -2.5, "upper_mark_eV": -0.5}, "N 2p": {"electrons_per_atom": 3.9, "centre_eV": -3.16, "lower_mark_eV": -4.1, "upper_mark_eV": -2.2}}, "states_at_the_fermi_level_per_eV_per_atom": 0.71, "mean_states_per_eV_per_atom_in_ranges_from_the_fermi_level": {"−1.5 to 0 eV": 0.73, "−0.3 to 0 eV": 0.63, "0 to 0.3 eV": 0.66, "0 to 1.5 eV": 1.04}, "shares_at_the_fermi_level_percent": {"La 5d": 70, "In 5p": 14, "La 4f": 7, "N 2p": 1, "In 5s": 1, "the rest": 6}, "states_at_the_fermi_level_per_eV_per_atom_of_its_element": {"La 5d": 0.85, "La 4f": 0.091, "In 5s": 0.028, "In 5p": 0.41, "N 2p": 0.063}}, "structure": {"cell": {"a": 5.161, "b": 25.24, "c": 5.09}, "sites": [["La", "2a", 0, 0, 0], ["La", "4i", 0, 0.201, 0], ["La", "4i", 0, 0.3977, 0], ["La", "4j", 0, 0.0982, 0.5], ["In", "2c", 0.5, 0, 0.5], ["In", "4j", 0, 0.3004, 0.5], ["N", "4i", 0, 0.103, 0]], "relaxed_in": "r²SCAN", "starting_structure": "a calculated one from the Alexandria database"}, "ground_state": {"method": "r²SCAN", "program": "our DFT code", "energy_above_hull_meV_per_atom": 39, "magnetic_order": "none"}, "notes_on_the_results": {"notes": ["Within 1.5 eV of the Fermi level the density of states, per eV and atom and averaged over about 0.1 eV, is highest (1.71) at +1.25 eV. Within 1.5 eV of the Fermi level it is lowest (0.49) at −0.55 eV."]}, "run_times": {"this_property": ["Our DFT code, r²SCAN single point with density of states (12 atoms, 7×7×7 k-mesh, 13×13×13 k-mesh for the density of states): 91 s on 16 vCPUs (AMD EPYC)."]}}